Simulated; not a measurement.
{"formula": "CrTi2Te6", "space_group": "C2/m", "property": "magnetic moments under pressure", "method": {"name": "r²SCAN+rVV10, from cells of slightly less and more volume with the shape and atoms relaxed, at 0 K", "program": "dft", "known_error": "In our tests of r²SCAN on three strongly magnetic metals, the net moment's fall with pressure was within 12% of the measured one in two of them, but three times too small in YFe₂, and in 29 crystals whose d ln m/d ln V was 1 or more, another meta-GGA found no magnetic order in half, and typically differed by a factor of two in the rest."}, "notes": ["Its molecules, chains or layers are only weakly bound to one another, so the modulus, and any slope per GPa, is rough.", "The values leave out spin–orbit coupling.", "The remaining notes are on the crystal's structure and ground state.", "r²SCAN+rVV10 can give a metal moments that are too large, or that the real one lacks, and can choose the wrong order."], "caution": "The crystal's structure or ground state is in some doubt; see the notes after the results.", "values": {"log_moment_slope_with_log_volume": 0.3, "hydrostatic_bulk_modulus_GPa": 30.9}, "structure": {"cell": {"a": 14.576, "b": 3.809, "c": 9.264, "beta": 108.92}, "sites": [["Cr", "2a", 0, 0, 0], ["Ti", "4i", 0.3352, 0, 0.6718], ["Te", "4i", 0.0239, 0, 0.3049], ["Te", "4i", 0.3074, 0, 0.3595], ["Te", "4i", 0.362, 0, 0.9763]], "relaxed_in": "r²SCAN+rVV10", "starting_structure": "a calculated one from the Alexandria database"}, "ground_state": {"method": "r²SCAN+rVV10", "program": "dft", "energy_above_hull_meV_per_atom": 3, "magnetic_order": "antiferromagnetic", "kind_of_order_is_decided_in_this_method": false}, "notes_on_the_results": {"notes": ["With 2% less and more volume (steps of 0.02 in ln V), and the shape and atoms relaxed, in the same magnetic order, the pressure changes by +0.68 and −0.56 GPa, which is a bulk modulus of 30.9 GPa. Each 1% of volume changes a by 0.56%, b by 0.17% and c by 0.41%, and the angles too.", "The integral of the spin density's size, which is 0.45 μB per atom, changes by −0.62% when squeezed and by +0.58% when stretched, so d ln m/d ln V is 0.30.", "The remaining notes are on the crystal's structure and ground state.", "The magnetic order is undecided, since the lowest states are too close to rank with confidence."]}, "run_times": {"this_property": ["r²SCAN+rVV10 relaxation in a fixed cell, 9 runs (18 atoms, 225 k-points, spin-polarised): from 40 s (1 step) to 4.7 min (4 steps) on 16 vCPUs, summing to 26 min."]}}